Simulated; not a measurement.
{"formula": "BaYAuSe3", "space_group": "Cmcm", "property": "Bader charges", "method": {"name": "r²SCAN+rVV10, with Bader's analysis of the density", "program": "our DFT code", "known_error": "In our tests on over 100 crystals, our DFT code's and VASP's mean charges of an element differed by 0.01 e in the median, and by about 0.3 e at most, in perchlorates, where our DFT code's match a calculation with all the electrons."}, "notes": ["Sites are numbered by element in the order of the structure's list, and are given only where an element's atoms differ by 0.05 e or more.", "A Bader charge is not an oxidation state: in a salt it's usually smaller, and in an alloy it also counts how the atoms share the space.", "Our own script averages the atoms' charges, and gives any maximum of the density on a bond between two like atoms of a non-metal or metalloid to those atoms.", "The values leave out spin–orbit coupling.", "The remaining notes are on the crystal's structure and ground state.", "The gap in r²SCAN+rVV10 is typically 20 to 30% too narrow, by our tests."], "values": {"mean_charges_e": {"Ba": 1.45, "Y": 1.96, "Au": -0.24, "Se": -1.06}, "charges_of_unlike_sites_e": {"Se1": -1.0, "Se2": -1.09}, "mean_basin_volumes_Å3": {"Ba": 26.4, "Y": 15.1, "Au": 23.5, "Se": 31.1}}, "structure": {"cell": {"a": 4.213, "b": 14.101, "c": 10.664}, "sites": [["Ba", "4c", 0, 0.2481, 0.25], ["Y", "4a", 0, 0, 0], ["Au", "4c", 0, 0.5368, 0.25], ["Se", "4c", 0, 0.9213, 0.25], ["Se", "8f", 0, 0.3615, 0.5485]], "relaxed_in": "r²SCAN+rVV10", "starting_structure": "a calculated one from the Alexandria database"}, "ground_state": {"method": "r²SCAN+rVV10", "program": "our DFT code", "energy_above_hull_meV_per_atom": 16, "magnetic_order": "none"}, "run_times": {"this_property": ["Our DFT code, r²SCAN+rVV10 single point with Bader charges (12 atoms, 144 k-points): 36 s on 4 vCPUs (AMD EPYC)."]}}